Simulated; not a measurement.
{"formula": "C8H12Br4", "space_group": "P2_1/c", "property": "band gap", "method": {"name": "HSE06, without phonons or spin–orbit coupling, but for the values that name the coupling", "program": "dft", "known_error": "In our tests on crystals of molecules or rare-gas atoms, HSE06's gap was 2 to 4.6 eV narrower than our G₀W₀'s and 3.8 narrower than one measured band gap, though 0.3 above one edge of absorption."}, "notes": ["HSE06's band edges were sought on its k-mesh, at points where the ground state's bands lie at or near their edges, and where its own levels pointed to a narrower gap. So a place that symmetry doesn't fix is usually taken from those bands, and is only rough.", "Coordinates of k are in the reciprocal axes of the conventional cell."], "values": {"band_gap_eV": 5.87, "gap_type": "indirect", "valence_top_at": "zone-boundary point k = (0.5, 0, 0)", "conduction_bottom_at": "near k = (0.19, 0.02, −0.55)", "least_direct_gap_eV": 5.97, "least_direct_gap_at": "zone-boundary point k = (0.5, 0, 0)", "band_gap_with_spin_orbit_eV": 5.84}, "structure": {"cell": {"a": 7.294, "b": 9.596, "c": 9.121, "beta": 118.08}, "sites": [["C", "4e", 0.0133, 0.0689, 0.409], ["C", "4e", 0.0565, 0.0326, 0.2683], ["C", "4e", 0.1708, 0.0037, 0.5779], ["C", "4e", 0.2982, 0.1058, 0.7122], ["H", "4e", 0.0052, 0.182, 0.418], ["H", "4e", 0.0532, 0.5785, 0.7431], ["H", "4e", 0.2045, 0.075, 0.2868], ["H", "4e", 0.2046, 0.1822, 0.7354], ["H", "4e", 0.2731, 0.5729, 0.0648], ["H", "4e", 0.4072, 0.0561, 0.8278], ["Br", "4e", 0.1542, 0.6163, 0.4419], ["Br", "4e", 0.4729, 0.2185, 0.6447]], "relaxed_in": "r²SCAN+rVV10", "starting_structure": "a measured one from the Crystallography Open Database"}, "ground_state": {"method": "r²SCAN+rVV10", "program": "dft", "energy_above_hull_meV_per_atom": 98, "band_gap_eV": 4.89, "magnetic_order": "none"}, "notes_on_the_results": {"notes": ["The gap with spin–orbit coupling is HSE06's, less the 0.03 eV that the coupling takes from the gap in r²SCAN on this structure."]}, "run_times": {"this_property": ["HSE06 single point with band energies (48 atoms, 12 k-points, bands at 7 k-points): 34 s on 16 vCPUs (AMD EPYC).", "r²SCAN single point, 2 runs (48 atoms): 8 s (20 k-points) and 11 s (72 k-points) on 16 vCPUs (AMD EPYC).", "r²SCAN single point with band energies, 3 runs (48 atoms, 20 k-points): from 8 s (bands at 17 k-points) to 15 s (bands at 71 k-points) on 16 vCPUs (AMD EPYC), summing to 32 s.", "r²SCAN+SOC single point with band energies (48 atoms, 20 k-points, with a search for the band edges over many further k-points): 26 s on 16 vCPUs (AMD EPYC).", "Together these used 30 vCPU-minutes.", "Of these, the runs added for a study of the band edges with spin–orbit coupling (methods run: r²SCAN, r²SCAN+SOC) used 21 vCPU-minutes.", "A calculation may also rest on runs that weren't added for it."]}}